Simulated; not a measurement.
{"formula": "MgIrNbO6", "space_group": "P4_2nm", "property": "magnetic ground state among collinear orders", "method": {"name": "r²SCAN", "program": "The DFT code, and the DFT code for spin–orbit coupling, in r²SCAN's locally collinear form", "known_error": "On insulators without a U in our tests, it told rightly whether a magnet has a net moment or is an antiferromagnet in 124 of 135, missed measured ordered moments by 0.4 μB on average, and gave an order to 9 of 22 that really have none. Its competing phases and elements may have used any of our builds. Put on one zero, their energies agreed within 0.13 meV per atom in nine of ten, but about one magnetic run in fifty ended in another state."}, "notes": ["The moments are spins alone, and a site's is that within a sphere whose radius is about 0.4 of its atom's shortest bond. That holds only a third to three quarters of a 4d or 5d ion's spin.", "A label such as O1 counts that element's sites, in the structure's order.", "The values with spin–orbit coupling rest on a further run, with no atom moved and the spins started along c. All the others leave it out.", "The magnetic orders were compared without spin–orbit coupling, which is strong on Ir, and can change which is lowest."], "caution": "Some of these results are doubtful; see the notes after them.", "structure": {"cell": {"a": 4.646, "c": 9.26}, "sites": [["Mg", "2a", 0, 0, 0], ["Ir", "2a", 0, 0, 0.3314], ["Nb", "2a", 0, 0, 0.6641], ["O", "4c", 0.1899, 0.1899, 0.4991], ["O", "4c", 0.1993, 0.1993, 0.1736], ["O", "4c", 0.2085, 0.2085, 0.8244]], "relaxed_in": "r²SCAN", "starting_structure": "a calculated one from the Alexandria database"}, "values": {"magnetic_order": "antiferromagnetic", "kind_of_order_is_decided_in_this_method": true, "net_moment_μB_per_formula_unit": 0.0, "site_moments_μB": {"Ir": [0.75, -0.75], "O1": [0.06, -0.06], "O3": [0.15, -0.15]}, "with_spin_orbit": {"sizes_of_spin_moments_μB": {"Ir": 0.64}}, "without_it_on_the_same_k_points": {"sizes_of_spin_moments_μB": {"Ir": 0.75}}, "list_of_orders": [{"order": "the ground state's order (spins opposed in all of the Ir–Ir pairs at 4.65 Å and half at 5.68 Å)", "energy_meV_per_magnetic_atom": -32}, {"order": "spins opposed in half of the Ir–Ir pairs at 4.65 Å and half at 5.68 Å", "energy_meV_per_magnetic_atom": -16.7}, {"order": "parallel spins", "energy_meV_per_magnetic_atom": 0}, {"order": "spins opposed in none of the Ir–Ir pairs at 4.65 Å and half at 5.68 Å", "energy_meV_per_magnetic_atom": 1.1}]}, "ground_state": {"method": "r²SCAN", "program": "The DFT code, and the DFT code for spin–orbit coupling, in r²SCAN's locally collinear form", "energy_above_hull_meV_per_atom": 86}, "notes_on_the_results": {"notes": ["By their coarse meshes of k-points, the list's energies can be several meV off.", "Spins are opposed in all of the Ir–Ir pairs at 4.65 Å and in half at 5.68 Å. The spins form (111) layers 1.5 Å apart, two up and two down.", "This is the lowest state found from eight collinear starts. The list's distances and energies, per Ir, are from rougher runs with fewer k-points, on the structure relaxed from parallel spins. With the two compared states relaxed and with the full k-points, this state lies 33 meV per Ir below parallel spins. The list leaves out further states, from +1.5 up.", "Without a U, the gap in r²SCAN of a compound with moments on an open d shell can be several times too narrow.", "By the formula's charges, its Ir has four 5d electrons, and in an octahedron spin–orbit coupling usually leaves such an ion with no moment (J = 0). So the real crystal may well have no moments on Ir, and no order of them. In our tests K₂OsBr₆ and Ba₂YIrO₆ kept their moments even with the coupling, though both are really non-magnetic (Warzanowski et al., doi:10.1103/PhysRevB.108.125120, 2023; and Hammerath et al., arXiv:1707.06027, 2017).", "The two runs' gaps are 0.39 eV with the coupling and 0.39 eV without it. The gap with the coupling is given as it stands, so its difference from the ground state's own gap includes the change of PAW data.", "With spin–orbit coupling, Ir's spin density can point many ways within each atom, and r²SCAN has no unique form for that. The run with it takes the locally collinear form, which follows the spin's direction at each point. The gap and Ir's spin can depend strongly on that choice, and on the code. The projected form, which is the DFT code's default and takes only the spin along one axis, tends to give narrower gaps, and the multicollinear form wider ones. None is known to be the most accurate.", "The integral of the spin density's size, whatever its direction, is 1.57 μB per formula unit with the coupling and 1.78 without it."]}}